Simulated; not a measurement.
{"formula": "La8Ir4Ag", "space_group": "C2/m", "property": "relaxed structure and formation energy", "method": {"name": "r²SCAN", "program": "our DFT code", "known_error": "On alloys and other crystals with few anions or none in our tests, it missed measured formation enthalpies by 0.05 eV per atom and volumes by 1.5% on average. Its competing phases and elements may have used any of our builds. Put on one zero, their energies agreed within 0.13 meV per atom in nine of ten, but about one magnetic run in fifty ended in another state."}, "notes": ["The values with spin–orbit coupling rest on a further run, with no atom moved. All the others leave it out. In our tests on six compounds, our DFT code and VASP differed by 0.01 eV per atom on average in the coupling's effect on the formation energy.", "The hull is built from a list of measured and predicted phases of these elements, in the same method. Most of those were relaxed by a learned potential and then loosely by DFT, which in a few left the potential's cell as it was.", "In our tests the cohesive energies of 22 transition metals missed by 0.4 eV per atom on average, and a compound carries its elements' errors in proportion.", "The states at the Fermi level are averaged over about 0.1 eV.", "A label such as La1 counts that element's sites, in the structure's order.", "The formation energy is relative to double hcp La, fcc Ir and fcc Ag.", "Our list of phases has no other structure of this formula, so none was compared."], "structure": {"cell": {"a": 18.33, "b": 4.281, "c": 12.44, "beta": 123.92}, "sites": [["La", "4i", 0.0799, 0, 0.6639], ["La", "4i", 0.1761, 0, 0.0246], ["La", "4i", 0.277, 0, 0.4028], ["La", "4i", 0.4527, 0, 0.7628], ["Ir", "4i", 0.1216, 0, 0.434], ["Ir", "4i", 0.3644, 0, 0.1587], ["Ag", "2a", 0, 0, 0]], "relaxed_in": "r²SCAN", "before_relaxation": {"source": "a calculated one from the Alexandria database", "space_group": "C2/m", "cell": {"a": 18.323, "b": 4.284, "c": 12.56, "beta": 124.13}, "sites": [["La", "4i", 0.0792, 0, 0.665], ["La", "4i", 0.1768, 0, 0.0265], ["La", "4i", 0.2755, 0, 0.4025], ["La", "4i", 0.4522, 0, 0.7649], ["Ir", "4i", 0.1209, 0, 0.4325], ["Ir", "4i", 0.3654, 0, 0.1565], ["Ag", "2a", 0, 0, 0]]}}, "values": {"formation_energy_eV_per_atom": -0.641, "energy_above_hull_meV_per_atom": 25, "cohesive_energy_eV_per_atom": 5.47, "band_gap_eV": 0.0, "states_at_fermi_level_per_eV_per_atom": 0.73, "unenhanced_sommerfeld_coefficient_mJ_per_K2_per_mol_of_atoms": 1.72, "density_g_per_cm3": 8.15, "volume_Å3_per_atom": 31.15, "magnetic_order": "none", "formation_energy_with_spin_orbit_eV_per_atom": -0.62, "band_gap_with_spin_orbit_eV": 0.0, "states_at_fermi_level_with_spin_orbit_per_eV_per_atom": 0.72, "dimensions_of_bonding": 3, "is_polar": false, "nearest_neighbours_Å": {"La–Ir": 2.82, "La–Ag": 3.07}, "neighbours": {"La1": "4 Ir (2 at 2.83, 1 at 3.18 and 1 at 3.35 Å, the nearest two 99° apart) and 6 La at 3.45 to 3.84 Å", "La2": "3 Ir (1 at 2.88 and 2 at 2.91 Å), 1 Ag at 3.07 Å and 4 La (2 at 3.76, 1 at 3.80 and 1 at 3.98 Å)", "La3": "3 Ir (2 at 2.82 and 1 at 3.08 Å) and 6 La at 3.75 to 3.98 Å", "La4": "3 Ir (1 at 2.92 and 2 at 2.95 Å), 2 Ag at 3.34 Å and 3 La (1 at 3.79 and 2 at 3.84 Å)", "Ir1": "7 La at 2.82 to 3.35 Å", "Ir2": "6 La at 2.83 to 2.92 Å [octahedron, angles 81 to 104°]", "Ag": "6 La (2 at 3.07 and 4 at 3.34 Å) [octahedron, angles 80 to 100°]"}, "lowest_mixture_of_other_formulas": [{"formula": "La4Ir2Ag", "space_group": "Pnma", "share_of_atoms": 0.538, "formation_energy_eV_per_atom": -0.65, "structure_is_by_analogy": true}, {"formula": "La2Ir", "space_group": "Pnma", "share_of_atoms": 0.462, "formation_energy_eV_per_atom": -0.685, "structure_is_from": "Alexandria"}], "energy_above_that_mixture_meV_per_atom": 25}, "notes_on_the_results": {"notes": ["DFT reaches this structure both by itself and after a learned potential has taken the relaxation's first steps. No distortion of lower symmetry was looked for, except any that an order of spins or orbitals brings, so the crystal may be unstable against one.", "No lower state came from starting with parallel or opposed spins."]}, "run_times": {"relaxation_and_ground_state": ["The learned potential PET-MAD, first guess at the structure, which DFT may not use (13 atoms): 12 s on 4 vCPUs (AMD EPYC).", "Our DFT code, r²SCAN single point, 3 runs (13 atoms): from 29 s (96 k-points, light settings) to 85 s (24 k-points, spin-polarised) on 4 vCPUs (AMD EPYC), summing to 3.1 min.", "Our DFT code, r²SCAN single point, 20 runs (13 atoms): from 15 s to 57 s (both of those: 96 k-points, spin-polarised, light settings) on 16 vCPUs (AMD EPYC), summing to 10 min.", "Our DFT code, r²SCAN relaxation, 2 runs (13 atoms): 14 s (40 k-points, 4 steps) and 34 s (108 k-points, 7 steps) on 16 vCPUs (AMD EPYC).", "Our DFT code, r²SCAN single point with band energies (13 atoms, 120 k-points, bands at 168 k-points): 36 s on 16 vCPUs (AMD EPYC).", "Our DFT code, r²SCAN single point with density of states (13 atoms, 54 k-points, 432-point k-mesh for the density of states): 25 s on 16 vCPUs (AMD EPYC).", "Our DFT code, r²SCAN+SOC single point with density of states (13 atoms, 54 k-points, 432-point k-mesh for the density of states): 1.8 min on 16 vCPUs (AMD EPYC).", "Together these used 4.0 vCPU-hours."]}}